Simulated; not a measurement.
{"what": "The passage of one Se atom through graphene with a divacancy.", "series": ["Non-metal atoms through graphene with a divacancy (the atom changes)", "Se atoms through openings in graphene (the opening changes)", "Se atoms through sheets with a divacancy (the sheet changes)"], "method": "Plane-wave PAW DFT in VASP 6.6.1, with Gaussian smearing of 0.05 eV, and a correction of the energy for the cell's dipole. Structures, and every value that names no other method, are from r²SCAN+rVV10 on a shifted 2×2 k-mesh, at its own lattice constant. Structures, paths and vibrations are on quicker settings (450 eV, coarser grids and softer datasets), and the values under energies are single points at 500 eV. At each minimum and top the next lower total moment was tried too. So was the next higher, if the free guest and the empty sheet have that much, if moments were opposed, or if the gap for turning a spin was under 1.2 eV. Where a low-lying state had two or more unpaired electrons on separate atoms, one start with those opposed was tried as well. The values of HSE06+D3(BJ), rev-vdW-DF2, RPBE+D3(0) are single points at those structures, from r²SCAN+rVV10's lowest spin state and any of another total within 0.4 eV, and not their own minima or saddles. D3 is added by the library dftd3, with no three-body term. Each value under energies includes the change that r²SCAN+rVV10 gave on a shifted 4×4 k-mesh. The periodic cell is neutral, with one guest, and the sheet free-standing, with no substrate or field. Spin is collinear, with no spin–orbit coupling. Energies are static, with no zero-point or thermal terms, except where they say so.", "search": "The learned potential PET-MAD-S 1.6 proposed the structures: it dropped the atom on up to ten spots of each face (or of one, where they're alike) and put it at 16 random places in the sheet, all within 2.5 Å of the defect's middle, and relaxed 10 ways through, of which 1 had its minima relaxed in DFT. The minima and tops given here were then relaxed in r²SCAN+rVV10, with every atom free and the cell fixed, by our own optimiser. A hop's images were roughly relaxed across it, each with a spring to its proposed place, and its saddle was then converged with no spring. A saddle's order was tested only in the guest's own vibrations. The atom was also dropped into the widest channel in r²SCAN+rVV10 itself, and straight over the potential's best landing if that lay within the sheet and no other drop had reached it. The path is the lowest over all those hops, which may be joined through copies by symmetry. Hops that looked far lower than the highest weren't climbed. No path was tried on which the atom stays behind in place of one of the sheet's, or carries one away, so a lower route may exist.", "lab_check": "This kind missed its only measured barrier: r²SCAN+rVV10 gives 4.2 eV for H through flat graphene, four times the 1.0 eV that one lab infers for it (Sun et al., arXiv:1912.09220), perhaps of another process. H's binding to graphene is within 3% of a value inferred from its lifetime on graphite, and Si's bond in graphene's vacancy within 4% of its imaged length. Six of seven observed sites or moments are right. The exception is H on h-BN, which is seen on B in a thin film, and here rests unbonded. Nothing is checked for the chalcogenides, or for a barrier at a defect.", "known_errors": "The search can miss a lower path or minimum. Two random cases that were searched again, harder and from another seed, gave the same within 1 meV, which is too few to say how often. The cell's size is still untested for atoms. The other functionals are at the main one's lattice constant, so part of their spread is strain. In graphene and h-BN, RPBE gains about 0.8 eV for each Å by which the sheet's bonds lengthen in all, which can be most of a low barrier, and rev-vdW-DF2 a third of that. ", "definitions": "A minimum counts if the guest has pulled none of the sheet's atoms from its place and lies within 3.3 Å of the defect's axis, or else only where no other was found. A landing is the lowest such one that an atom dropped from that side relaxed into, which can lie within the sheet, or any lower one on the paths at over 0.5 Å from the middle on that side, if the way from there has the same top. A barrier is the path's top over that landing, so it leaves out the energy to get away again afterwards. The binding energy is the free atom's and the empty sheet's, less that of the deepest minimum that counts, which needn't lie on the path. A height is over the sheet's middle plane, as that lies about the atom. ", "empty_sheet": {"cell": "C70", "lattice_constant_A": 2.456, "faces_are_alike": true, "widest_straight_channel_radius_to_the_nuclei_A": 1.77, "buckling_A": 0.0, "cell_moment_muB": 0, "about": "It was relaxed from the lowest form that an earlier search, in our DFT code, had found from starts near the plain cut. One whose atoms have hopped to other sites could be lower.", "largest_move_as_the_opening_relaxed_A": 0.34}, "free_atom_moment_muB": {"r²SCAN+rVV10": 2.0, "HSE06+D3(BJ)": 2.0, "rev-vdW-DF2": 2.0, "RPBE+D3(0)": 2.0}, "outcome": "In r²SCAN+rVV10 the top lies 4.8 eV under the free atom, so the barrier and any rate are only those of moving between two bound sites, and not of getting free. In r²SCAN+rVV10 the opening holds the atom 4.7 eV more tightly than the perfect sheet's face does, so getting away costs more than passing.", "energies": {"barrier_from_above_eV": {"r²SCAN+rVV10": 0.12, "HSE06+D3(BJ)": 0.1, "rev-vdW-DF2": 0.2, "RPBE+D3(0)": 0.27}, "binding_energy_eV": {"r²SCAN+rVV10": 4.92, "HSE06+D3(BJ)": 5.16, "rev-vdW-DF2": 4.45, "RPBE+D3(0)": 3.72}, "top_over_the_free_atom_eV": {"r²SCAN+rVV10": -4.8, "HSE06+D3(BJ)": -5.06, "rev-vdW-DF2": -4.25, "RPBE+D3(0)": -3.45}, "deepest_minimum_over_an_adatom_on_the_perfect_sheet_eV": {"r²SCAN+rVV10": -4.72, "HSE06+D3(BJ)": -4.93, "rev-vdW-DF2": -4.2, "RPBE+D3(0)": -3.49}, "top_over_an_adatom_on_the_perfect_sheet_eV": {"r²SCAN+rVV10": -4.6, "HSE06+D3(BJ)": -4.84, "rev-vdW-DF2": -4.0, "RPBE+D3(0)": -3.22}}, "agreement": {"barrier_from_above": "The 4 functionals span 0.17 eV (142% of r²SCAN+rVV10's value), and agree on the sign.", "binding_energy": "The 4 functionals span 1.44 eV (29% of r²SCAN+rVV10's value), and agree on the sign.", "top_over_the_free_atom": "The 4 functionals span 1.61 eV (34% of r²SCAN+rVV10's value), and agree on the sign.", "note": "At the top the sheet's bonds are 0.13 Å shorter in all than at the landing. By a fit across our cases, that alone raises RPBE+D3(0)'s value by about 0.1 eV, as the sheet isn't at its own lattice constant, so the spread here isn't that of the fully relaxed methods."}, "the_guest's_vibrations_per_cm": {"about": "Harmonic, and negative where imaginary. The sheet is held still, so the top's lowest, which is taken as the one along the path, can be real. Those under about 100, or 200 for H, are within the noise.", "at_the_landing_from_above": [149, 307, 341], "at_the_top": [-85, 341, 376]}, "what_zero_point_energy_would_add_to_the_barrier_eV": -0.01, "landing_from_above": {"height_A": 0.48, "nearest_neighbours_A": {"C": [1.96, 1.96, 1.96, 1.96]}, "moment_in_the_guest's_paw_sphere_muB": 0.0, "guest_bader_charge_e": 0.85, "largest_move_of_a_sheet_atom_A": 0.52, "sheet_bonds_opened": ["C–C from 1.80 to 2.72 Å", "C–C from 1.80 to 2.72 Å"], "cell_moment_muB": 0}, "top_of_the_path": {"height_A": -0.01, "nearest_neighbours_A": {"C": [1.93, 1.93, 1.93, 1.93]}, "moment_in_the_guest's_paw_sphere_muB": 0.0, "guest_bader_charge_e": 0.84, "largest_move_of_a_sheet_atom_A": 0.5, "sheet_bonds_opened": ["C–C from 1.80 to 2.73 Å", "C–C from 1.80 to 2.73 Å"], "cell_moment_muB": 0, "energy_of_deforming_the_sheet_alone_eV": 3.0}, "path": {"about": "From above to below, in r²SCAN+rVV10 on the quicker settings and the coarser mesh. Energies count from the landing from above, and the images' include the smearing's entropy. Images are only roughly relaxed, on springs, and can lie a few per cent over a saddle. Of two humps in a hop that mirror each other only one was climbed.", "steps": [{"minimum_eV": 0.0, "height_A": 0.48, "nearest_neighbours_A": {"C": [1.96, 1.96, 1.96, 1.96]}}, {"hop": "climbed", "top_eV": 0.12, "images_height_A": [0.48, 0.25, -0.01, -0.26, -0.48], "images_eV": [0.0, 0.06, 0.12, 0.06, 0.0], "images_cell_moment_muB": [0.0, 0.0, 0.0, 0.0, 0.0]}, {"minimum_eV": 0.0, "height_A": -0.48, "nearest_neighbours_A": {"C": [1.96, 1.96, 1.96, 1.96]}}], "crosses_this_far_from_the_axis_A": 0.0}, "structures": {"about": "Cartesian positions in Å, from r²SCAN+rVV10, of the guest and then of 24 of the sheet's atoms about its way.", "cell": [[14.737, 0.0, 0.0], [-7.368, 12.762, 0.0], [0.0, 0.0, 14.0]], "empty": ["C -1.94 2.46 0.00", "C -0.87 1.54 0.00", "C -1.89 3.87 0.00", "C 1.89 -3.87 0.00", "C 0.87 -1.54 0.00", "C 1.94 -2.46 0.00", "C 1.77 0.02 0.00", "C 3.10 -0.45 0.00", "C 0.43 2.20 0.00", "C 1.69 1.47 0.00", "C 0.53 3.72 0.00", "C 3.20 -1.85 0.00", "C 4.29 0.30 0.00", "C 2.95 2.32 0.00", "C -4.29 -0.30 0.00", "C -4.24 -1.71 0.00", "C -2.95 -2.32 0.00", "C -3.10 0.45 0.00", "C -1.77 -0.02 0.00", "C -3.20 1.85 0.00", "C -0.53 -3.72 0.00", "C 0.64 -4.52 0.00", "C -1.69 -1.47 0.00", "C -0.43 -2.20 0.00"], "landing_from_above": ["Se 0.00 0.00 0.59", "C -1.78 2.46 0.16", "C -0.50 1.85 0.19", "C -1.81 3.90 0.06", "C 1.81 -3.90 0.06", "C 0.50 -1.85 0.18", "C 1.78 -2.46 0.15", "C 1.85 0.50 0.19", "C 3.02 -0.31 0.16", "C 0.66 2.58 0.05", "C 1.90 1.86 0.05", "C 0.64 3.97 -0.05", "C 3.01 -1.74 0.17", "C 4.28 0.38 0.06", "C 3.12 2.54 -0.05", "C -4.28 -0.38 0.06", "C -4.32 -1.79 -0.03", "C -3.12 -2.54 -0.06", "C -3.02 0.31 0.15", "C -1.85 -0.50 0.18", "C -3.01 1.74 0.17", "C -0.64 -3.97 -0.06", "C 0.61 -4.64 -0.03", "C -1.90 -1.86 0.04", "C -0.66 -2.58 0.04"], "top_of_the_path": ["Se 0.00 0.00 -0.01", "C -1.78 2.46 0.00", "C -0.49 1.86 0.00", "C -1.81 3.90 0.00", "C 1.81 -3.90 0.00", "C 0.49 -1.86 0.00", "C 1.78 -2.46 0.00", "C 1.86 0.51 0.00", "C 3.02 -0.31 0.00", "C 0.67 2.59 0.00", "C 1.91 1.87 0.00", "C 0.64 3.98 0.00", "C 3.01 -1.74 0.00", "C 4.28 0.38 0.00", "C 3.12 2.54 0.00", "C -4.28 -0.38 0.00", "C -4.32 -1.80 0.00", "C -3.12 -2.55 0.00", "C -3.02 0.31 0.00", "C -1.86 -0.51 0.00", "C -3.01 1.74 0.00", "C -0.64 -3.98 0.00", "C 0.60 -4.64 0.00", "C -1.91 -1.87 0.00", "C -0.67 -2.59 0.00"]}, "run_times": ["r²SCAN+rVV10 relaxations of the perfect sheet's unit in VASP, at eight lattice constants (2 atoms): 292 s on 8 vCPUs (AMD EPYC).", "r²SCAN+rVV10 relaxation in VASP, with any trials of other spin states, 7 runs (70 to 71 atoms): 962 to 22,256 s each on 16 vCPUs (AMD EPYC, Intel Xeon).", "a search for resting places and paths, by the learned potential PET-MAD-S 1.6 (71 atoms): 753 s on 8 vCPUs (AMD EPYC).", "r²SCAN+rVV10 relaxation of one image across its path, in VASP, 3 runs (71 atoms): 451 to 669 s each on 16 vCPUs (AMD EPYC, Intel Xeon).", "r²SCAN+rVV10 search for a saddle in VASP, with the guest's vibrations and any trials of other spin states there (71 atoms): 2,644 s on 16 vCPUs (AMD EPYC).", "single points in VASP, with any trials of other spin states, by r²SCAN+rVV10, rev-vdW-DF2, RPBE+D3(0), 3 runs (70 to 71 atoms): 2,053 to 3,483 s each on 16 vCPUs (AMD EPYC, Intel Xeon).", "single points in VASP, with any trials of other spin states, by r²SCAN+rVV10, HSE06+D3(BJ), 3 runs (70 to 71 atoms): 1,492 to 2,597 s each on 32 vCPUs (AMD EPYC).", "single points in VASP, with any trials of other spin states, by r²SCAN+rVV10 (70 atoms): 3,188 s on 16 vCPUs (Intel Xeon).", "the guest's vibrations by finite differences, in r²SCAN+rVV10, in VASP (71 atoms): 844 s on 16 vCPUs (AMD EPYC).", "single points in VASP, with any trials of other spin states, by r²SCAN+rVV10, rev-vdW-DF2, RPBE+D3(0) (1 atoms): 511 s on 8 vCPUs (AMD EPYC).", "single points in VASP, with any trials of other spin states, by r²SCAN+rVV10, HSE06+D3(BJ) (1 atoms): 389 s on 8 vCPUs (AMD EPYC).", "single points in VASP, with any trials of other spin states, by r²SCAN+rVV10 (1 atoms): 141 s on 8 vCPUs (AMD EPYC)."]}